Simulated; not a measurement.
{"formula": "LiCa2InGe2", "space_group": "Pnma", "property": "surface energy and band edges", "of": {"face": "(1 0 0)", "termination": "Li (out of LiCa), with Ca (out of LiCa) at 0.16 Å and CaIn at 1.24 Å beneath it as cut"}, "method": {"name": "r²SCAN on a slab, with HSE06 for the band edges that are marked so", "program": "dft", "known_error": "In our tests on ten faces, ionisation energies were on average 0.4 eV off in HSE06 and 0.8 in r²SCAN, and up to 1.1 and 1.7 too low (MgO), and seven faces' affinities 0.3 and 0.4 eV off on average, and up to 0.9 and 1.2; the surface energy is untested."}, "notes": ["The band edges given are the crystal's own.", "The surface stress is rough: in our test on one face of a metal, it went from 0.8 to 1.9 N/m with the mesh and the thickness.", "The cut isn't flat, but goes round some atoms.", "The slab is bare and stoichiometric. A learned potential (PET-OMat) chose its cut and starting positions, from which r²SCAN relaxed it, with its middle held. A reconstruction may have been missed."], "caution": "Some of these results are doubtful; see the notes after them.", "values": {"surface_energy_J_per_m2": 0.92, "ionisation_energy_eV": 2.36, "electron_affinity_eV": 2.16, "ionisation_energy_hse06_eV": 2.41, "electron_affinity_hse06_eV": 2.09, "work_function_eV": 2.47, "gap_at_face_eV": 0.0, "tensile_surface_stress_averaged_over_directions_N_per_m": 0.4, "outer_atoms_move_out_from_slab_middle_A": {"Li": -0.15}}, "structure": {"cell": {"a": 7.234, "b": 4.423, "c": 16.834}, "sites": [["Li", "4c", 0.0132, 0.25, 0.0671], ["Ca", "4c", 0.0094, 0.25, 0.7797], ["Ca", "4c", 0.1571, 0.25, 0.5625], ["In", "4c", 0.1587, 0.25, 0.3464], ["Ge", "4c", 0.2289, 0.25, 0.9363], ["Ge", "4c", 0.2765, 0.25, 0.1861]], "relaxed_in": "r²SCAN", "starting_structure": "a measured one from the Crystallography Open Database", "slab": {"atoms": 72, "thickness_A": 21.7, "surface_cell": {"a": 4.42, "b": 16.83, "gamma": 90.0}}}, "ground_state": {"method": "r²SCAN", "program": "dft", "energy_above_hull_meV_per_atom": 0, "magnetic_order": "none"}, "notes_on_the_results": {"notes": ["The face has states of its own at the Fermi level. Moments or a larger reconstruction could open a gap and lower the energy.", "In the slab's middle the Fermi level lies 0.1 eV under the crystal's gap. In a thick crystal, charge would pass between the face and the inside and bend the bands, so the ionisation energy and the affinity may be too low by about as much.", "HSE06 was run on a mesh that is coarse for a slab with no gap, so its band edges are less sure.", "The cut breaks 8.1 Ca–Ge (3.08 to 3.10 Å), 5.4 Li–Ge (2.70 to 2.76 Å) and 2.7 In–Ge (2.82 Å) bonds per nm², besides 10.7 Ca–In (3.30 to 3.53 Å), 8.1 Ca–Ca (3.68 to 3.81 Å), 5.4 Li–Ca (3.25 Å) and 2.7 Li–Li (3.17 Å) contacts, for the two new faces together.", "Another cut of this face gives 0.87 J/m².", "The remaining notes are on the crystal's structure and ground state.", "In r²SCAN, a gap as narrow as this crystal's is often half the real one, or less."]}, "run_times": {"this_property": ["The learned potential PET-OMat, first guess at the structure, which DFT may not use (24 atoms): 7 s on 4 vCPUs (Intel Xeon).", "The learned potential PET-OMat, screening and relaxations of candidate slabs, 3 runs (at most 128 atoms): from 61 s (1 face) to 6.5 min (15 faces) on 16 vCPUs, summing to 9.1 min.", "r²SCAN relaxation in a fixed cell, 15 runs (cell with vacuum): from 16 s (24 atoms, 45 k-points, 2 steps) to 2.8 min (72 atoms, 27 k-points, 4 steps) on 16 vCPUs, summing to 16 min.", "r²SCAN single point, 17 runs: from 17 s (48 atoms, 10 k-points, cell with vacuum) to 2.1 min (72 atoms, 52 k-points, cell with vacuum) on 16 vCPUs, summing to 17 min.", "r²SCAN single point (24 atoms, 15 k-points, cell with vacuum): 14 s on 4 vCPUs (AMD EPYC).", "r²SCAN single point with band energies (48 atoms, 104 k-points, bands at 26 k-points, cell with vacuum): 93 s on 16 vCPUs (AMD EPYC).", "r²SCAN single point with band energies, 2 runs (24 atoms, bands at 1 k-point): 18 s (30 k-points) and 29 s (32 k-points) on 4 vCPUs.", "HSE06 single point with band energies (24 atoms, 30 k-points, bands at 3 k-points): 72 s on 32 vCPUs (Intel Xeon).", "HSE06 single point with band energies, 2 runs (24 atoms, 30 k-points, bands at 4 k-points): 51 to 57 s each on 32 vCPUs (AMD EPYC).", "HSE06 single point, 5 runs (cell with vacuum): from 44 s (24 atoms, 15 k-points) to 6.3 min (48 atoms, 10 k-points) on 16 vCPUs, summing to 18 min.", "Together these used 18 vCPU-hours.", "These runs were for 5 cuts of its faces together."]}}